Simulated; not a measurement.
{"formula": "Ti5Nb5Ge6", "space_group": "Amm2", "property": "electric field gradients and quadrupole couplings", "method": {"name": "r²SCAN", "program": "dft", "known_error": "In our tests on 74 crystals, 83 quadrupole couplings of various elements lay typically 10% from the measured ones, and within 25% four times in five, though small ones can be far off."}, "notes": ["The gradients are for atoms at rest. Vzz is the tensor's principal value of largest size. A coupling is the size of eQVzz/h, for the isotope's tabulated quadrupole moment Q (Stone, IAEA, INDC(NDS)-0833, 2021). A site's number counts its element's sites in the structure's order."], "caution": "Some of these results are doubtful; see the notes after them.", "values": {"sites": {"Ti1": {"Vzz_1e21_V_per_m2": -2.74, "asymmetry": 0.56, "isotope": "49Ti", "quadrupole_coupling_size_MHz": 16.4, "highest_NQR_line_MHz": 3.4}, "Ti2": {"Vzz_1e21_V_per_m2": -2.08, "asymmetry": 0.73, "isotope": "49Ti", "quadrupole_coupling_size_MHz": 12.4, "highest_NQR_line_MHz": 2.51}, "Nb1": {"Vzz_1e21_V_per_m2": -4.19, "asymmetry": 0.83, "Vzz_axis": "along b (towards a neighbouring Ge)", "isotope": "93Nb", "quadrupole_coupling_size_MHz": 32.4, "highest_NQR_line_MHz": 5.08}, "Nb2": {"Vzz_1e21_V_per_m2": -3.32, "asymmetry": 0.73, "Vzz_axis": "towards a neighbouring Ge", "isotope": "93Nb", "quadrupole_coupling_size_MHz": 25.7, "highest_NQR_line_MHz": 4.09}, "Nb3": {"Vzz_1e21_V_per_m2": -3.65, "asymmetry": 0.1, "Vzz_axis": "at 32° to its shortest bond (to Ge)", "isotope": "93Nb", "quadrupole_coupling_size_MHz": 28.2, "highest_NQR_line_MHz": 4.7}, "Ge1": {"Vzz_1e21_V_per_m2": 11.9, "asymmetry": 0.85, "isotope": "73Ge", "quadrupole_coupling_size_MHz": 56.4, "highest_NQR_line_MHz": 8.83}, "Ge2": {"Vzz_1e21_V_per_m2": -11.1, "asymmetry": 0.75, "isotope": "73Ge", "quadrupole_coupling_size_MHz": 52.4, "highest_NQR_line_MHz": 8.33}, "Ge3": {"Vzz_1e21_V_per_m2": 8.12, "asymmetry": 0.6, "isotope": "73Ge", "quadrupole_coupling_size_MHz": 38.5, "highest_NQR_line_MHz": 6.22}, "Ge4": {"Vzz_1e21_V_per_m2": 7.68, "asymmetry": 0.86, "isotope": "73Ge", "quadrupole_coupling_size_MHz": 36.4, "highest_NQR_line_MHz": 5.69}}}, "structure": {"cell": {"a": 5.177, "b": 13.416, "c": 7.492}, "sites": [["Ti", "2a", 0, 0, 0], ["Ti", "8f", 0.2482, 0.1661, 0.2741], ["Nb", "2b", 0.5, 0, 0.5701], ["Nb", "4d", 0, 0.1277, 0.6409], ["Nb", "4e", 0.5, 0.1217, 0.8933], ["Ge", "2a", 0, 0, 0.371], ["Ge", "2b", 0.5, 0, 0.1743], ["Ge", "4d", 0, 0.1944, 0.9692], ["Ge", "4e", 0.5, 0.201, 0.5727]], "relaxed_in": "r²SCAN", "starting_structure": "a calculated one from the Alexandria database"}, "ground_state": {"method": "r²SCAN", "program": "dft", "energy_above_hull_meV_per_atom": 46, "magnetic_order": "none"}, "notes_on_the_results": {"notes": ["By Löwdin's projections, Nb1's d orbitals hold 4.29 electrons, and dxy + dx²−y² − (dxz + dyz)/2 − dz² is −0.08, with z along the axis of Vzz; Nb2's d orbitals hold 4.36 electrons, and dxy + dx²−y² − (dxz + dyz)/2 − dz² is −0.13, with z along the axis of Vzz; Nb3's d orbitals hold 4.35 electrons, and dxy + dx²−y² − (dxz + dyz)/2 − dz² is −0.14, with z along the axis of Vzz. These counts move charge from anions to cations, so they compare only between sites with like neighbours, and to about 0.03 electron. A positive imbalance makes Vzz more positive, but uneven p orbitals, which aren't counted, often outweigh it.", "At Ti1, Ti2, Ge1, Ge2, Ge3 and Ge4, a coarser mesh of k-points may change the gradient by up to a quarter, or by 0.04 × 10²¹ V/m² where it is small.", "Where the asymmetry is near 1, Vzz's sign and axis say little.", "The remaining notes are on the crystal's structure and ground state.", "Learned potentials relaxed some other structures of this formula and put them higher, and DFT didn't calculate them, so one may still be lower."]}, "run_times": {"this_property": ["r²SCAN single point with electric field gradients, 2 runs (16 atoms): 29 s (360 k-points) and 33 s (720 k-points) on 16 vCPUs (AMD EPYC).", "r²SCAN single point (16 atoms, 360 k-points): 24 s on 16 vCPUs (AMD EPYC).", "Together these used 23 vCPU-minutes."]}}